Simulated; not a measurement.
{"formula": "SrCaPdO3", "space_group": "Imm2", "property": "elastic stiffness", "method": {"name": "r²SCAN, from the stresses under small strains with the atoms relaxed, at 0 K", "program": "dft", "known_error": "In our tests of r²SCAN on semiconductors and insulators without moments, the bulk modulus was typically 6% from the measured one (167 crystals), and the shear modulus 4%, mostly too high (57)."}, "caution": "Some of these results are doubtful; see the notes after them.", "values": {"bulk_modulus_GPa": null, "shear_modulus_GPa": null, "young_modulus_GPa": null, "poisson_ratio": null, "elastically_stable": null, "elastic_constants_GPa": null, "density_g_per_cm3": 5.54}, "structure": {"cell": {"a": 3.411, "b": 3.954, "c": 12.533}, "sites": [["Sr", "2a", 0, 0, 0], ["Ca", "2a", 0, 0, 0.2967], ["Pd", "2a", 0, 0, 0.6473], ["O", "2a", 0, 0, 0.4823], ["O", "2a", 0, 0, 0.8085], ["O", "2b", 0, 0.5, 0.6619]], "relaxed_in": "r²SCAN", "starting_structure": "a calculated one, made by putting other elements into a structure from the Materials Project or the Crystallography Open Database and relaxing it with the learned potential PET-OMat"}, "ground_state": {"method": "r²SCAN", "program": "dft", "energy_above_hull_meV_per_atom": 38, "magnetic_order": "none"}, "notes_on_the_results": {"notes": ["Two cells with opposite strains lie on average 0.51 meV per atom lower than they would if their stress were linear in the strain, so the stresses give no reliable elastic constants. That happens where the structure is a shallow saddle at 0 K, so that a small strain of either sign tips its atoms off their places.", "A linear fit to the stresses all the same gives, in GPa, C₁₁ = 157, C₁₂ = 53.7, C₁₃ = 53.8, C₂₂ = 274, C₂₃ = 86.5, C₃₃ = 288, C₄₄ = 78.5, C₅₅ = 41.4, C₆₆ = 35.3 (atoms relaxed under strains of about 1%, x along a and y in the plane of a and b). Hill's mean of those gives a bulk modulus of 117 GPa and a shear modulus of 60.9 GPa. These numbers may be far off, and don't count as results.", "The remaining notes are on the crystal's structure and ground state.", "In our tests on compounds of Rh, Ir, Pd, Pt or Au with oxygen or a halogen, so narrow a gap in r²SCAN was typically 45 to 65% narrower than HSE06's, which may itself be too wide."]}, "run_times": {"this_property": ["r²SCAN relaxation in a fixed cell for the elastic constants, 7 runs (6 atoms, 576 k-points): from 7 s (2 steps) to 23 s (7 steps) on 16 vCPUs (AMD EPYC), summing to 1.8 min.", "r²SCAN single point for the elastic constants (6 atoms, 576 k-points): 13 s on 4 vCPUs (AMD EPYC).", "Together these used 30 vCPU-minutes."]}}